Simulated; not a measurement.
{"formula": "BaSrPuO6", "space_group": "P312", "property": "refractive index and optical absorption", "method": {"name": "r²SCAN by independent particles, moved to HSE06's gap, without excitons, local fields, phonons or spin–orbit coupling", "program": "dft", "known_error": "In our tests on 54 crystals with direct gaps over 1.2 eV, it missed the refractive index measured below the gap by 3% on average, while Abbe numbers were about a quarter too high, and absorption near the edge was often only half the measured."}, "notes": ["The onsets share the error of HSE06's gap. In our three tests on gaps that end in an empty f level, HSE06 without spin–orbit coupling lay 0 to 1.1 eV above the measured optical gap.", "The remaining notes are on the crystal's structure and ground state.", "The ground state's two gaps alone don't show whether spin–orbit coupling has inverted the bands.", "Where empty 5f levels set the gap, that in r²SCAN can be far narrower than a hybrid functional's, and we haven't tested it against measurement.", "With spin–orbit coupling a gap in r²SCAN is usually too narrow, unless the bands are inverted, so it needn't be nearer the real one than the gap without."], "caution": "Some of these results are doubtful; see the notes after them.", "values": {"refractive_index_at_long_wavelengths": 2.02, "electronic_permittivity": 4.09, "refractive_index_at_589_nm": 2.13, "refractive_index_at_589_nm_by_polarisation": {"across c": 2.16, "along c": 2.08}, "birefringence_at_long_wavelengths": 0.08, "birefringence_at_589_nm": 0.076, "abbe_number": null, "onset_of_direct_absorption_at_1_per_μm_eV": 2.47, "onset_above_band_gap_eV": 0.05, "onset_of_direct_absorption_at_10_per_μm_eV": 3.7, "direct_absorption_at_589_nm_per_μm": 0, "efficiency_of_an_ideal_solar_cell_0.5_μm_thick_by_direct_absorption_percent": 10.3}, "structure": {"cell": {"a": 6.075, "c": 5.177}, "sites": [["Ba", "1a", 0, 0, 0], ["Sr", "1d", "1/3", "2/3", 0.5], ["Pu", "1f", "2/3", "1/3", 0.5], ["O", "6l", 0.3999, 0.0594, 0.7074]], "relaxed_in": "r²SCAN", "starting_structure": "a calculated one from the Alexandria database"}, "ground_state": {"method": "r²SCAN", "program": "dft", "energy_above_hull_meV_per_atom": 162, "magnetic_order": "none"}, "notes_on_the_results": {"notes": ["Every transition is moved up by 1.75 eV, which makes the least direct gap 2.46 eV, as in HSE06. The band gap in HSE06 is 2.42 eV, and without phonons nothing is absorbed between the two.", "The transition across r²SCAN's least direct gap, at Γ, is forbidden or nearly so: its Kane energy 2|p|²/m is under 0.01 eV. No transition at that point up to 3.0 eV higher has a mean Kane energy of 1 eV.", "The polarisations' onsets lie close together: their spread, from where one reaches 1 per μm to where all do, is 0.01 eV.", "Up to 9 eV, the mean ε₂, smoothed by 0.1 eV, has 5 peaks, of which the lowest in energy and the most prominent are 0.37 at 2.6 eV, 8.6 at 4.1 eV, 7.4 at 7.2 eV and 8.0 at 8.6 eV.", "The mean index rises by 0.0953 from 656 to 486 nm, for an Abbe number of 11.9, which doesn't count, since the crystal absorbs at or near those wavelengths.", "Sunlight (AM1.5G) offers 7.3 mA/cm² above the band gap of 2.42 eV, of which a film 500 nm thick on a mirror, with no reflection at its front, absorbs 5.3. With only the radiative loss of a perfect absorber with that gap, a film's efficiency would be 10.3%. That is as uncertain as the absorption near the edge.", "The shift exceeds the gap that it corrects, so the strength of the absorption near the edge is uncertain. If p, d or f levels of Pu form a band edge, spin–orbit coupling mixes them, which can brighten a weak or forbidden transition, though not one that parity forbids. r²SCAN misplaces the f levels of Pu, so the transitions from or to them are unreliable.", "Spin–orbit coupling, which is left out, narrows the least direct gap by 0.47 eV, and may move the onsets by as much. The absorption at 589 nm could then be much stronger. A solar cell's efficiency could be far from this one."]}, "run_times": {"this_property": ["HSE06 single point (9 atoms, 96 k-points): 81 s on 16 vCPUs (Intel Xeon).", "r²SCAN single point with independent-particle optics, 2 runs (9 atoms, 252 k-points): 42 s (1 k-point for the optics, 35 empty bands) and 8.9 min (56 empty bands, k·p interpolation between the k-points) on 4 vCPUs (Intel Xeon).", "Together these used 60 vCPU-minutes."]}}